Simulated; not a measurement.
{"formula": "La2SiO5", "space_group": "P2_1/c", "property": "core-level shift in X-ray photoemission", "of": {"line": "O 1s", "reference": "IrO₂, in space group 136"}, "method": {"name": "r²SCAN without spin–orbit coupling, with a core electron taken out of one atom in a supercell of 64 atoms, and the valence electrons relaxed (ΔSCF). Our own script subtracts the reference crystal's result", "program": "VASP 6.6.1, with our DFT code and pydefect 0.10.1 for a charged supercell's images", "known_error": "In our tests on 16 lines of oxides with a gap, 11 shifts were 0.4 to 1.5 eV above the measured ones, by 1.1 on average, and the others, which were Ti's and those of the narrow-gap Bi₂O₂Se, were up to 0.8 below them."}, "notes": ["The hole leaves the supercell charged. The screening part includes a correction of +0.58 eV for its periodic images, with the electrons' permittivity of 3.6 to 3.7 that our DFT code gives in r²SCAN.", "Counted from the valence band's top, as the known error's measurements of such crystals are too, a shift tells as much of that top as of the atom's charge. Counted from the Fermi level, as most spectra are, the line would lie higher by up to that top's real distance from the conduction band. The top is r²SCAN's, whose error differs between kinds of state, so a small shift between two crystals with unlike tops may be the functional's.", "The sites of O are numbered as the structure lists them, and a value without a site is the mean over its atoms.", "A positive shift is a higher binding energy than the reference's. The initial-state part is from the level's depth in the ground state, and the screening part is positive where the hole is screened less well than in the reference. Satellites, vibrations and surfaces are left out.", "The level's depth is from the crystal's own cell, and the screening part from two runs of the supercell with the same settings, with the hole and without. There the hole's atom is a species of its own, and the others may have softer PAW files.", "The reference was calculated at its measured structure.", "The remaining notes are on the crystal's structure and ground state.", "The gap in r²SCAN is typically 20 to 30% too narrow, by our tests."], "caution": "The crystal's structure or ground state is in some doubt; see the notes after the results.", "values": {"binding_energy_from_the_valence_band_top_eV": 528.14, "binding_energy_shift_eV": -1.86, "initial_state_part_eV": -3.84, "screening_part_eV": 1.98, "binding_energy_from_the_valence_band_top_by_site_eV": {"O1": 527.11, "O2": 528.61, "O3": 528.51, "O4": 528.38, "O5": 528.11}, "binding_energy_shift_by_site_eV": {"O1": -2.89, "O2": -1.39, "O3": -1.49, "O4": -1.62, "O5": -1.89}, "initial_state_part_by_site_eV": {"O1": -4.31, "O2": -3.52, "O3": -3.6, "O4": -3.71, "O5": -4.03}, "screening_part_by_site_eV": {"O1": 1.43, "O2": 2.13, "O3": 2.11, "O4": 2.09, "O5": 2.14}, "counted_from": "the valence band's top", "reference_counted_from": "the Fermi level"}, "structure": {"cell": {"a": 9.307, "b": 7.591, "c": 7.023, "beta": 108.86}, "sites": [["La", "4e", 0.0106, 0.125, 0.233], ["La", "4e", 0.3895, 0.1566, 0.0947], ["Si", "4e", 0.299, 0.5755, 0.0421], ["O", "4e", 0.112, 0.1269, 0.9531], ["O", "4e", 0.1207, 0.6313, 0.9944], ["O", "4e", 0.2916, 0.0725, 0.3674], ["O", "4e", 0.3656, 0.0372, 0.7515], ["O", "4e", 0.4087, 0.7412, 0.0529]], "relaxed_in": "r²SCAN", "starting_structure": "a calculated one from the Materials Project"}, "ground_state": {"method": "r²SCAN", "program": "our DFT code", "energy_above_hull_meV_per_atom": 0, "magnetic_order": "none"}, "notes_on_the_results": {"notes": ["The remaining notes are on the crystal's structure and ground state.", "Learned potentials relaxed some other structures of this formula and put them higher, and DFT didn't calculate them, so one may still be lower."]}, "run_times": {"this_property": ["Our DFT code, r²SCAN DFPT permittivity and Born charges with their ground state (32 atoms, 24 k-points, further k-points of its own for the field's response): 19 s on 16 vCPUs (AMD EPYC).", "pydefect, image-charge correction: 2 s on 4 vCPUs (AMD EPYC).", "Its runs, timed or not, include those on its reference."]}}